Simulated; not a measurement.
{"formula": "Sc2HfRh3Si3", "space_group": "Amm2", "property": "plasma frequency and Fermi velocity", "method": {"name": "r²SCAN", "program": "The DFT code and BoltzTraP2 26.3.1", "known_error": "In our tests on 28 metals, its plasma frequencies missed the measured ones by 13% in the median and were mostly too high, most of all in the magnets Fe and FeSn, at 1.7 and 2.6 times the measured."}, "notes": ["BoltzTraP2 interpolated the bands from 621 irreducible k-points. The sums over the Fermi surface are at 300 K, without spin–orbit coupling. The plasma frequency is Drude's, unscreened. All electrons are taken to have one mean free path λ, which isn't calculated. Correlations that make electrons heavier are left out."], "structure": {"cell": {"a": 3.823, "b": 11.282, "c": 6.534}, "sites": [["Sc", "4d", 0, 0.2113, 0], ["Hf", "2a", 0, 0, 0.364], ["Rh", "2b", 0.5, 0, 0.0345], ["Rh", "4e", 0.5, 0.1218, 0.6641], ["Si", "2a", 0, 0, 0.7881], ["Si", "4e", 0.5, 0.1674, 0.2885]], "relaxed_in": "r²SCAN", "starting_structure": "a calculated one from the Open Quantum Materials Database"}, "values": {"plasma_frequency_eV": 3.93, "rms_fermi_velocity_1e5_m_per_s": 4.38, "resistivity_times_mean_free_path_1e-16_ohm_m2": 15.3, "lowest_plasma_frequency_eV": 1.78, "highest_plasma_frequency_eV": 6.24, "resistivity_times_mean_free_path_along_best_axis_1e-16_ohm_m2": 6.61, "resistivity_times_mean_free_path_along_worst_axis_1e-16_ohm_m2": 52.7}, "ground_state": {"method": "r²SCAN", "program": "dft", "energy_above_hull_meV_per_atom": 29, "magnetic_order": "none"}, "notes_on_the_results": {"notes": ["The plasma frequency is 6.24 eV along a, 2.06 along c and 1.78 along b, with a root mean square of 3.93. On their own k-mesh, these sums have 0.48 states per eV and atom at the Fermi level.", "The resistivity times λ is 6.61 × 10⁻¹⁶ Ω m² along a, 39.8 along c and 52.7 along b, with a harmonic mean of 15.3."]}, "run_times": {"this_property": ["r²SCAN single point with band energies (9 atoms, 324 k-points, bands at 100 k-points): 29 s on 4 vCPUs (AMD EPYC).", "r²SCAN single point with band energies, 4 runs (9 atoms, 324 k-points): from 14 s (bands at 253 k-points) to 20 s (bands at 621 k-points) on 16 vCPUs (AMD EPYC), summing to 71 s.", "BoltzTraP2, band interpolation and Boltzmann transport, 3 runs (9 atoms, 6 bands): from 5 s (100 irreducible k-points) to 5 s (621 irreducible k-points) on 4 vCPUs (AMD EPYC), summing to 15 s.", "Together these used 22 vCPU-minutes."]}}